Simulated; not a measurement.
{"series": "Wet etching by water, with 3 further water molecules: SiF₃ bound to a dopant", "what_changes": "the group that leaves", "about": "These values are gathered from the members' own records, and the series may have further members that aren't given here. A pair of members is compared in the methods that have both. The methods disagree on it if two put it in opposite orders, each by more than any stated margin, and it's otherwise too close to tell if one is within that margin. Signs are counted likewise. A percentage is null where the mean size is within the margin. Agreement between methods doesn't show that they're right.", "quantities": [{"quantity": "the free-energy barrier at 25 °C, in kJ/mol, as the largest rise from the separate reactants, their complex or an intermediate", "methods_and_checks": ["Each cluster is a free molecule, whose name gives the bond that breaks after a dash, or as atoms 1 and 2 of its SMILES, and one step's rate isn't a film's etch rate. The functionals' values are def2-TZVPD single points by PySCF 2.15.1, in SMD water unless another continuum is named, on B3LYP-D4's structures, which a learned potential proposed, and with B3LYP-D4's vibrations. Any CCSD(T) is Psi4 1.11's DLPNO, with MP2's correction to the basis limit and ωB97M-V's solvation. The separate reactants are the cluster alone, and the etchant with its waters, each at 1 mol/L but for water, which is pure. Every method's barrier is along the path whose top is the lowest found by ωB97M-V, though it may start from a minimum beside that path, and every method's highest free energy is on that same path, which needn't be the lowest by the other methods. These calculations missed their check against measurements. ωB97M-V's barriers are 13 kJ/mol (17%) off on average for molecules in water, and order 49 of 53 clearly different pairs rightly, but its differences are about as far off as the measured ones are large. Against films' etch rates it's 27 kJ/mol (30%) off for Si, Ge and their compounds, and 44 (54%) too low for metals' oxides. It orders only 24 of 35 clear pairs of films rightly, and wrongly makes nitride faster than silica in dilute HF, and Ge slower than Si in H₂O₂."], "members": [{"member": "SiF₃–SiH₃", "note": "Associative.", "ωB97M-V": 99.2, "PBE0-D3(BJ)": 96.1, "r²SCAN-D4": 87.8, "LC-ωPBE-D3(BJ)": 112.7, "CCSD(T)": 115.0, "ωB97M-V in C-PCM": 114.6}, {"member": "SiF₃–BH₃⁻", "note": "Associative.", "ωB97M-V": 141.1, "PBE0-D3(BJ)": 135.1, "r²SCAN-D4": 122.7, "LC-ωPBE-D3(BJ)": 136.2, "CCSD(T)": 147.4, "ωB97M-V in C-PCM": 143.8}, {"member": "SiF₃–PH₂", "note": "Associative.", "ωB97M-V": 48.6, "PBE0-D3(BJ)": 34.7, "r²SCAN-D4": 26.9, "LC-ωPBE-D3(BJ)": 31.7, "CCSD(T)": 57.4, "ωB97M-V in C-PCM": 51.5}, {"member": "SiF₃–AsH₂", "note": "Associative.", "ωB97M-V": 55.5, "PBE0-D3(BJ)": 44.0, "r²SCAN-D4": 36.6, "LC-ωPBE-D3(BJ)": 41.4, "CCSD(T)": 68.1, "ωB97M-V in C-PCM": 57.8}, {"member": "SiF₃–SbH₂", "note": "Associative.", "ωB97M-V": 57.6, "PBE0-D3(BJ)": 62.2, "r²SCAN-D4": 55.1, "LC-ωPBE-D3(BJ)": 59.6, "CCSD(T)": 62.9, "ωB97M-V in C-PCM": 56.3}], "agreement": {"margin": 4.0, "all methods": {"on_each_member's_sign": {"agree": 5, "disagree": 0}, "on_each_pair's_order": {"agree": 9, "disagree": 1}}, "PBE0-D3(BJ) against ωB97M-V": {"on_each_member's_sign": {"agree": 5, "disagree": 0}, "on_each_pair's_order": {"agree": 9, "disagree": 0, "too_close_to_tell": 1}, "mean_difference": -5.98, "mean_absolute_difference_as_percent_of_the_mean_size": 9.7, "mean_absolute_difference_in_changes_between_members_as_percent_of_their_mean_size": 19.9}, "r²SCAN-D4 against ωB97M-V": {"on_each_member's_sign": {"agree": 5, "disagree": 0}, "on_each_pair's_order": {"agree": 9, "disagree": 0, "too_close_to_tell": 1}, "mean_difference": -14.6, "mean_absolute_difference_as_percent_of_the_mean_size": 18.1, "mean_absolute_difference_in_changes_between_members_as_percent_of_their_mean_size": 20.1}, "LC-ωPBE-D3(BJ) against ωB97M-V": {"on_each_member's_sign": {"agree": 5, "disagree": 0}, "on_each_pair's_order": {"agree": 9, "disagree": 0, "too_close_to_tell": 1}, "mean_difference": -4.08, "mean_absolute_difference_as_percent_of_the_mean_size": 12.8, "mean_absolute_difference_in_changes_between_members_as_percent_of_their_mean_size": 33.6}, "CCSD(T) against ωB97M-V": {"on_each_member's_sign": {"agree": 5, "disagree": 0}, "on_each_pair's_order": {"agree": 9, "disagree": 0, "too_close_to_tell": 1}, "mean_difference": 9.76, "mean_absolute_difference_as_percent_of_the_mean_size": 12.1, "mean_absolute_difference_in_changes_between_members_as_percent_of_their_mean_size": 11.9}, "ωB97M-V in C-PCM against ωB97M-V": {"on_each_member's_sign": {"agree": 5, "disagree": 0}, "on_each_pair's_order": {"agree": 9, "disagree": 0, "too_close_to_tell": 1}, "mean_difference": 4.4, "mean_absolute_difference_as_percent_of_the_mean_size": 6.1, "mean_absolute_difference_in_changes_between_members_as_percent_of_their_mean_size": 14.9}}}, {"quantity": "the path's highest free energy above the separate reactants at 25 °C, in kJ/mol", "methods_and_checks": ["Each cluster is a free molecule, whose name gives the bond that breaks after a dash, or as atoms 1 and 2 of its SMILES, and one step's rate isn't a film's etch rate. The functionals' values are def2-TZVPD single points by PySCF 2.15.1, in SMD water unless another continuum is named, on B3LYP-D4's structures, which a learned potential proposed, and with B3LYP-D4's vibrations. Any CCSD(T) is Psi4 1.11's DLPNO, with MP2's correction to the basis limit and ωB97M-V's solvation. The separate reactants are the cluster alone, and the etchant with its waters, each at 1 mol/L but for water, which is pure. Every method's barrier is along the path whose top is the lowest found by ωB97M-V, though it may start from a minimum beside that path, and every method's highest free energy is on that same path, which needn't be the lowest by the other methods. These calculations missed their check against measurements. ωB97M-V's barriers are 13 kJ/mol (17%) off on average for molecules in water, and order 49 of 53 clearly different pairs rightly, but its differences are about as far off as the measured ones are large. Against films' etch rates it's 27 kJ/mol (30%) off for Si, Ge and their compounds, and 44 (54%) too low for metals' oxides. It orders only 24 of 35 clear pairs of films rightly, and wrongly makes nitride faster than silica in dilute HF, and Ge slower than Si in H₂O₂."], "members": [{"member": "SiF₃–SiH₃", "ωB97M-V": 99.2, "PBE0-D3(BJ)": 96.1, "r²SCAN-D4": 87.8, "LC-ωPBE-D3(BJ)": 112.7, "CCSD(T)": 115.0, "ωB97M-V in C-PCM": 114.6}, {"member": "SiF₃–BH₃⁻", "ωB97M-V": 141.1, "PBE0-D3(BJ)": 135.1, "r²SCAN-D4": 122.7, "LC-ωPBE-D3(BJ)": 136.2, "CCSD(T)": 147.4, "ωB97M-V in C-PCM": 143.8}, {"member": "SiF₃–PH₂", "ωB97M-V": 48.6, "PBE0-D3(BJ)": 34.7, "r²SCAN-D4": 26.9, "LC-ωPBE-D3(BJ)": 31.7, "CCSD(T)": 57.4, "ωB97M-V in C-PCM": 51.5}, {"member": "SiF₃–AsH₂", "ωB97M-V": 55.5, "PBE0-D3(BJ)": 44.0, "r²SCAN-D4": 36.6, "LC-ωPBE-D3(BJ)": 41.4, "CCSD(T)": 68.1, "ωB97M-V in C-PCM": 57.8}, {"member": "SiF₃–SbH₂", "ωB97M-V": 57.6, "PBE0-D3(BJ)": 62.2, "r²SCAN-D4": 55.1, "LC-ωPBE-D3(BJ)": 59.6, "CCSD(T)": 62.9, "ωB97M-V in C-PCM": 56.3}], "agreement": {"margin": 4.0, "all methods": {"on_each_member's_sign": {"agree": 5, "disagree": 0}, "on_each_pair's_order": {"agree": 9, "disagree": 1}}, "PBE0-D3(BJ) against ωB97M-V": {"on_each_member's_sign": {"agree": 5, "disagree": 0}, "on_each_pair's_order": {"agree": 9, "disagree": 0, "too_close_to_tell": 1}, "mean_difference": -5.98, "mean_absolute_difference_as_percent_of_the_mean_size": 9.7, "mean_absolute_difference_in_changes_between_members_as_percent_of_their_mean_size": 19.9}, "r²SCAN-D4 against ωB97M-V": {"on_each_member's_sign": {"agree": 5, "disagree": 0}, "on_each_pair's_order": {"agree": 9, "disagree": 0, "too_close_to_tell": 1}, "mean_difference": -14.6, "mean_absolute_difference_as_percent_of_the_mean_size": 18.1, "mean_absolute_difference_in_changes_between_members_as_percent_of_their_mean_size": 20.1}, "LC-ωPBE-D3(BJ) against ωB97M-V": {"on_each_member's_sign": {"agree": 5, "disagree": 0}, "on_each_pair's_order": {"agree": 9, "disagree": 0, "too_close_to_tell": 1}, "mean_difference": -4.08, "mean_absolute_difference_as_percent_of_the_mean_size": 12.8, "mean_absolute_difference_in_changes_between_members_as_percent_of_their_mean_size": 33.6}, "CCSD(T) against ωB97M-V": {"on_each_member's_sign": {"agree": 5, "disagree": 0}, "on_each_pair's_order": {"agree": 9, "disagree": 0, "too_close_to_tell": 1}, "mean_difference": 9.76, "mean_absolute_difference_as_percent_of_the_mean_size": 12.1, "mean_absolute_difference_in_changes_between_members_as_percent_of_their_mean_size": 11.9}, "ωB97M-V in C-PCM against ωB97M-V": {"on_each_member's_sign": {"agree": 5, "disagree": 0}, "on_each_pair's_order": {"agree": 9, "disagree": 0, "too_close_to_tell": 1}, "mean_difference": 4.4, "mean_absolute_difference_as_percent_of_the_mean_size": 6.1, "mean_absolute_difference_in_changes_between_members_as_percent_of_their_mean_size": 14.9}}}, {"quantity": "the free energy of the whole reaction with the neutral reagent, between separate molecules with no explicit water at 25 °C, in kJ/mol", "methods_and_checks": ["Each cluster is a free molecule, whose name gives the bond that breaks after a dash, or as atoms 1 and 2 of its SMILES, and one step's rate isn't a film's etch rate. The functionals' values are def2-TZVPD single points by PySCF 2.15.1, in SMD water unless another continuum is named, on B3LYP-D4's structures, which a learned potential proposed, and with B3LYP-D4's vibrations. Any CCSD(T) is Psi4 1.11's DLPNO, with MP2's correction to the basis limit and ωB97M-V's solvation. The separate reactants are the cluster alone, and the etchant with its waters, each at 1 mol/L but for water, which is pure.", "Against eight measured equilibria, ωB97M-V's net reactions are 28 kJ/mol (109%) too favourable for the four in which HF replaces a borate's OH, and 6 (47%) off on average for the rest."], "members": [{"member": "SiF₃–SiH₃", "ωB97M-V": -119.7, "PBE0-D3(BJ)": -102.6, "r²SCAN-D4": -118.1, "LC-ωPBE-D3(BJ)": -106.5, "CCSD(T)": -119.0, "ωB97M-V in C-PCM": -124.4}, {"member": "SiF₃–BH₃⁻", "ωB97M-V": -49.4, "PBE0-D3(BJ)": -39.8, "r²SCAN-D4": -55.2, "LC-ωPBE-D3(BJ)": -42.0, "CCSD(T)": -54.5, "ωB97M-V in C-PCM": -45.7}, {"member": "SiF₃–PH₂", "ωB97M-V": -90.5, "PBE0-D3(BJ)": -78.9, "r²SCAN-D4": -90.5, "LC-ωPBE-D3(BJ)": -83.1, "CCSD(T)": -92.6, "ωB97M-V in C-PCM": -97.1}, {"member": "SiF₃–AsH₂", "ωB97M-V": -80.6, "PBE0-D3(BJ)": -70.0, "r²SCAN-D4": -82.9, "LC-ωPBE-D3(BJ)": -75.3, "CCSD(T)": -82.5, "ωB97M-V in C-PCM": -91.2}, {"member": "SiF₃–SbH₂", "ωB97M-V": -83.3, "PBE0-D3(BJ)": -71.0, "r²SCAN-D4": -85.8, "LC-ωPBE-D3(BJ)": -77.2, "CCSD(T)": -85.4, "ωB97M-V in C-PCM": -95.0}], "agreement": {"margin": 4.0, "all methods": {"on_each_member's_sign": {"agree": 5, "disagree": 0}, "on_each_pair's_order": {"agree": 8, "disagree": 0, "too_close_to_tell": 2}}, "PBE0-D3(BJ) against ωB97M-V": {"on_each_member's_sign": {"agree": 5, "disagree": 0}, "on_each_pair's_order": {"agree": 9, "disagree": 0, "too_close_to_tell": 1}, "mean_difference": 12.2, "mean_absolute_difference_as_percent_of_the_mean_size": 14.5, "mean_absolute_difference_in_changes_between_members_as_percent_of_their_mean_size": 11.1}, "r²SCAN-D4 against ωB97M-V": {"on_each_member's_sign": {"agree": 5, "disagree": 0}, "on_each_pair's_order": {"agree": 9, "disagree": 0, "too_close_to_tell": 1}, "mean_difference": -1.8, "mean_absolute_difference_as_percent_of_the_mean_size": 2.9, "mean_absolute_difference_in_changes_between_members_as_percent_of_their_mean_size": 11.5}, "LC-ωPBE-D3(BJ) against ωB97M-V": {"on_each_member's_sign": {"agree": 5, "disagree": 0}, "on_each_pair's_order": {"agree": 9, "disagree": 0, "too_close_to_tell": 1}, "mean_difference": 7.88, "mean_absolute_difference_as_percent_of_the_mean_size": 9.3, "mean_absolute_difference_in_changes_between_members_as_percent_of_their_mean_size": 11.4}, "CCSD(T) against ωB97M-V": {"on_each_member's_sign": {"agree": 5, "disagree": 0}, "on_each_pair's_order": {"agree": 9, "disagree": 0, "too_close_to_tell": 1}, "mean_difference": -2.1, "mean_absolute_difference_as_percent_of_the_mean_size": 2.8, "mean_absolute_difference_in_changes_between_members_as_percent_of_their_mean_size": 7.8}, "ωB97M-V in C-PCM against ωB97M-V": {"on_each_member's_sign": {"agree": 5, "disagree": 0}, "on_each_pair's_order": {"agree": 8, "disagree": 0, "too_close_to_tell": 2}, "mean_difference": -5.98, "mean_absolute_difference_as_percent_of_the_mean_size": 8.8, "mean_absolute_difference_in_changes_between_members_as_percent_of_their_mean_size": 24.4}}}]}